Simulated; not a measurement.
{"formula": "KSrI2Br", "space_group": "Cmcm", "property": "spin–orbit splittings at the band edges", "method": {"name": "r²SCAN with spin–orbit coupling", "program": "dft", "known_error": "In our tests on 11 semiconductors with no atom heavier than tellurium, r²SCAN's split-off energies were typically 5% under the measured ones (in Carrier and Wei, arXiv:cond-mat/0403409), while its gaps are usually too narrow, and its spin splittings have had only one test against measurement (Sakano et al., arXiv:1205.3005)."}, "notes": ["The bands, and so the gap, were made self-consistent with spin–orbit coupling, with no atom moved.", "The crystal has an inversion, which with time reversal keeps every level twofold, so no band's spins are split.", "Coordinates of k are in the reciprocal axes of the conventional cell.", "The remaining notes are on the crystal's structure and ground state.", "The gap of a halide in r²SCAN+rVV10 is typically 25 to 35% too narrow, by our tests.", "With spin–orbit coupling a gap in r²SCAN+rVV10 is usually too narrow, so it needn't be nearer the real one than the gap without."], "values": {"r²SCAN_gap_without_the_coupling_eV": 4.23, "r²SCAN_gap_with_the_coupling_eV": 4.03, "valence_top_at": "Γ", "conduction_bottom_at": "zone-boundary point k = (0, 1, 0)", "valence_spin_splitting_meV": 0, "valence_spin_splitting_coefficient_α_eV_Å": 0, "conduction_spin_splitting_meV": 0, "conduction_spin_splitting_coefficient_α_eV_Å": 0}, "structure": {"cell": {"a": 4.693, "b": 15.184, "c": 11.134}, "sites": [["K", "4c", 0, 0.269, 0.25], ["Sr", "4a", 0, 0, 0], ["I", "8f", 0, 0.357, 0.562], ["Br", "4c", 0, 0.9215, 0.25]], "relaxed_in": "r²SCAN+rVV10", "starting_structure": "a calculated one from the Alexandria database"}, "ground_state": {"method": "r²SCAN+rVV10", "program": "dft", "energy_above_hull_meV_per_atom": 17, "magnetic_order": "none"}, "notes_on_the_results": {"notes": ["Without the coupling, neither edge is a threefold level that lies clear of the other bands, so no split-off energy is given."]}, "run_times": {"this_property": ["r²SCAN single point, 2 runs (10 atoms): 9 s (24 k-points) and 28 s (120 k-points) on 4 vCPUs (Intel Xeon).", "r²SCAN single point with band energies, 2 runs (10 atoms, 24 k-points): 13 s (bands at 8 k-points) and 26 s (bands at 49 k-points) on 4 vCPUs (Intel Xeon).", "r²SCAN+SOC single point with band energies (10 atoms, 24 k-points, with a search for the band edges over many further k-points): 21 s on 16 vCPUs (Intel Xeon).", "Together these used 11 vCPU-minutes."]}}